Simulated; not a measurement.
{"formula": "Ca3MnN3", "space_group": "Cmcm", "property": "infrared spectrum", "method": {"name": "r²SCAN, from the harmonic vibrations at Γ and the Born charges, with those charges from Berry phases, and with the electronic permittivity in HSE06", "program": "dft", "known_error": "In our tests of r²SCAN on 200 measured infrared and Raman lines of 41 crystals, half of the frequencies were within 1.6% and nine in ten within 7%, soft ones worst, but no intensity was compared with a measurement; none of those tests was on a magnet."}, "notes": ["In our tests HSE06's electronic permittivity was 5% below the measured one in MnO, and 7 to 25% below PBEsol+U's in four oxides.", "By symmetry, the optical modes are 7Ag + 7B1g + 2B2g + 5B3g, seen in Raman spectra alone; 4B1u + 6B2u + 6B3u, seen in infrared spectra alone; and 2Au, seen in neither.", "The lines are at their harmonic, transverse frequencies. Stability away from Γ wasn't calculated. Intensities are areas, averaged over directions and for a mole of the formula as it's written. A relative one has the largest as 100, and is null where symmetry forbids the line. Brackets give the direction of the field that is absorbed. Only the main shares of the kinetic energy are given. A line with no motion named may still stretch bonds.", "The remaining notes are on the crystal's structure and ground state.", "r²SCAN can choose the wrong magnetic order, or give one to a crystal that really has none."], "caution": "Some of these results are doubtful; see the notes after them.", "structure": {"cell": {"a": 8.338, "b": 10.185, "c": 5.011}, "sites": [["Ca", "4c", 0, 0.1078, 0.25], ["Ca", "8g", 0.2124, 0.384, 0.25], ["Mn", "4c", 0, 0.6995, 0.25], ["N", "4c", 0, 0.8745, 0.25], ["N", "8g", 0.1921, 0.6255, 0.25]], "relaxed_in": "r²SCAN", "starting_structure": "a calculated one from the Materials Project"}, "values": {"infrared_active_lines": 16, "strongest_line_cm-1": 713, "its_intensity_km_per_mol": 1495, "total_intensity_km_per_mol": 6626, "highest_polar_longitudinal_frequency_cm-1": 810, "lines": [{"frequency_cm-1": 80, "symmetry": "B1g", "relative_intensity": null, "raman_active": true, "kinetic_energy": "Ca 83%"}, {"frequency_cm-1": 138, "symmetry": "B3u (∥ a)", "relative_intensity": 18, "raman_active": false, "kinetic_energy": "Ca 83%"}, {"frequency_cm-1": 166, "symmetry": "B1g", "relative_intensity": null, "raman_active": true, "kinetic_energy": "Ca 65%, Mn 22%"}, {"frequency_cm-1": 167, "symmetry": "Ag", "relative_intensity": null, "raman_active": true, "kinetic_energy": "Ca 56%, Mn 30%"}, {"frequency_cm-1": 170, "symmetry": "B3g", "relative_intensity": null, "raman_active": true, "kinetic_energy": "Mn 90%", "motion": "shifts MnN₃ groups"}, {"frequency_cm-1": 173, "symmetry": "B2g", "relative_intensity": null, "raman_active": true, "kinetic_energy": "Ca 86%"}, {"frequency_cm-1": 187, "symmetry": "B1u (∥ c)", "relative_intensity": 0, "raman_active": false, "kinetic_energy": "Ca 83%, N 17%"}, {"frequency_cm-1": 189, "symmetry": "B1g", "relative_intensity": null, "raman_active": true, "kinetic_energy": "Ca 55%, N 31%"}, {"frequency_cm-1": 190, "symmetry": "B3g", "relative_intensity": null, "raman_active": true, "kinetic_energy": "Ca 81%, N 17%"}, {"frequency_cm-1": 201, "symmetry": "B1u (∥ c)", "relative_intensity": 45, "raman_active": false, "kinetic_energy": "Mn 70%, Ca 30%"}, {"frequency_cm-1": 205, "symmetry": "B2u (∥ b)", "relative_intensity": 4, "raman_active": false, "kinetic_energy": "Ca 97%"}, {"frequency_cm-1": 210, "symmetry": "Au", "relative_intensity": null, "raman_active": false, "kinetic_energy": "Ca 87%"}, {"frequency_cm-1": 211, "symmetry": "B3u (∥ a)", "relative_intensity": 46, "raman_active": false, "kinetic_energy": "Ca 64%, N 28%"}, {"frequency_cm-1": 215, "symmetry": "Ag", "relative_intensity": null, "raman_active": true, "kinetic_energy": "Ca 68%, Mn 25%"}, {"frequency_cm-1": 217, "symmetry": "B2u (∥ b)", "relative_intensity": 48, "raman_active": false, "kinetic_energy": "Ca 52%, Mn 28%, N 19%"}, {"frequency_cm-1": 220, "symmetry": "B1g", "relative_intensity": null, "raman_active": true, "kinetic_energy": "Ca 67%, Mn 21%"}, {"frequency_cm-1": 242, "symmetry": "Ag", "relative_intensity": null, "raman_active": true, "kinetic_energy": "Ca 73%, N 16%"}, {"frequency_cm-1": 281, "symmetry": "B3g", "relative_intensity": null, "raman_active": true, "kinetic_energy": "Ca 95%"}, {"frequency_cm-1": 283, "symmetry": "B3u (∥ a)", "relative_intensity": 3, "raman_active": false, "kinetic_energy": "Ca 83%"}, {"frequency_cm-1": 290, "symmetry": "B2u (∥ b)", "relative_intensity": 11, "raman_active": false, "kinetic_energy": "Ca 93%"}, {"frequency_cm-1": 307, "symmetry": "Ag", "relative_intensity": null, "raman_active": true, "kinetic_energy": "Ca 96%"}, {"frequency_cm-1": 316, "symmetry": "B3u (∥ a)", "relative_intensity": 8, "raman_active": false, "kinetic_energy": "N 79%", "motion": "turns MnN₃ groups"}, {"frequency_cm-1": 318, "symmetry": "B3g", "relative_intensity": null, "raman_active": true, "kinetic_energy": "N 82%, Ca 17%", "motion": "turns MnN₃ groups"}, {"frequency_cm-1": 320, "symmetry": "B1u (∥ c)", "relative_intensity": 1, "raman_active": false, "kinetic_energy": "N 83%, Ca 17%", "motion": "turns MnN₃ groups"}, {"frequency_cm-1": 323, "symmetry": "B2g", "relative_intensity": null, "raman_active": true, "kinetic_energy": "N 86%", "motion": "turns MnN₃ groups"}, {"frequency_cm-1": 326, "symmetry": "B1g", "relative_intensity": null, "raman_active": true, "kinetic_energy": "N 71%, Ca 26%", "motion": "turns MnN₃ groups"}, {"frequency_cm-1": 330, "symmetry": "Au", "relative_intensity": null, "raman_active": false, "kinetic_energy": "N 87%", "motion": "turns MnN₃ groups"}, {"frequency_cm-1": 341, "symmetry": "B1u (∥ c)", "relative_intensity": 26, "raman_active": false, "kinetic_energy": "N 81%, Ca 15%", "motion": "bends MnN₃ groups"}, {"frequency_cm-1": 344, "symmetry": "B2u (∥ b)", "relative_intensity": 0, "raman_active": false, "kinetic_energy": "N 85%", "motion": "bends MnN₃ groups"}, {"frequency_cm-1": 368, "symmetry": "B3g", "relative_intensity": null, "raman_active": true, "kinetic_energy": "N 96%", "motion": "bends MnN₃ groups"}, {"frequency_cm-1": 388, "symmetry": "Ag", "relative_intensity": null, "raman_active": true, "kinetic_energy": "N 88%", "motion": "bends MnN₃ groups"}, {"frequency_cm-1": 458, "symmetry": "B1g", "relative_intensity": null, "raman_active": true, "kinetic_energy": "N 96%", "motion": "bends MnN₃ groups"}, {"frequency_cm-1": 486, "symmetry": "B3u (∥ a)", "relative_intensity": 30, "raman_active": false, "kinetic_energy": "N 90%", "motion": "bends MnN₃ groups"}, {"frequency_cm-1": 686, "symmetry": "B1g", "relative_intensity": null, "raman_active": true, "kinetic_energy": "N 64%, Mn 35%", "motion": "stretches Mn–N antisymmetrically"}, {"frequency_cm-1": 687, "symmetry": "B2u (∥ b)", "relative_intensity": 99, "raman_active": false, "kinetic_energy": "N 71%, Mn 29%", "motion": "stretches Mn–N antisymmetrically"}, {"frequency_cm-1": 699, "symmetry": "Ag", "relative_intensity": null, "raman_active": true, "kinetic_energy": "N 72%, Mn 28%", "motion": "stretches Mn–N antisymmetrically"}, {"frequency_cm-1": 713, "symmetry": "B3u (∥ a)", "relative_intensity": 100, "raman_active": false, "kinetic_energy": "N 69%, Mn 30%", "motion": "stretches Mn–N antisymmetrically"}, {"frequency_cm-1": 748, "symmetry": "B2u (∥ b)", "relative_intensity": 2, "raman_active": false, "kinetic_energy": "N 98%", "motion": "stretches Mn–N symmetrically"}, {"frequency_cm-1": 755, "symmetry": "Ag", "relative_intensity": null, "raman_active": true, "kinetic_energy": "N 99%", "motion": "stretches Mn–N symmetrically"}]}, "ground_state": {"method": "r²SCAN", "program": "dft", "energy_above_hull_meV_per_atom": 0, "magnetic_order": "antiferromagnetic"}, "notes_on_the_results": {"notes": ["The second strongest line, at 687 cm⁻¹, is 99% as strong as the strongest, so a small error could make them change places.", "The Born charges, as means over directions and each element's atoms, are 2.53 for Ca, −0.25 for Mn and −2.45 for N.", "The remaining notes are on the crystal's structure and ground state.", "Without a U, the gap in r²SCAN of a compound with moments on an open d shell can be several times too narrow."]}, "run_times": {"this_property": ["r²SCAN finite-difference Γ-point phonons with their ground state (14 atoms, 192 k-points, spin-polarised): 16 min on 16 vCPUs (AMD EPYC).", "r²SCAN single point with Berry-phase polarisation, 18 runs (14 atoms, 288 k-points, spin-polarised): 57 s to 2.3 min each on 16 vCPUs (AMD EPYC), summing to 27 min.", "HSE06 single point (14 atoms, 48 k-points, spin-polarised): 52 s on 16 vCPUs (AMD EPYC).", "HSE06 DFPT permittivity and Born charges with their ground state (14 atoms, 48 k-points, 360-point k-mesh for the field's response in a reduced basis, 12-point k-mesh for the exact exchange in that response, spin-polarised): 62 min on 32 vCPUs (AMD EPYC).", "Together these used 45 vCPU-hours."]}}